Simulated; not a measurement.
{"formula": "Li2SrGeS4", "space_group": "I-42m", "property": "piezoelectric response", "method": {"name": "r²SCAN, from the Berry phases and stresses of strained cells, the Born charges and the vibrations at Γ, at 0 K", "program": "dft", "known_error": "In our tests of r²SCAN on three crystals like wurtzite, d₃₃ was 2 to 20% from the measured one, and a soft crystal's coefficients, or those whose electrons' and atoms' parts largely cancel, can be much further off."}, "notes": ["The coefficients are the independent ones of one domain, in Voigt's notation, with x along a and y in the plane of a and b. e is for a held strain, and d for a free crystal. Both change sign in the inverted crystal.", "The remaining notes are on the crystal's structure and ground state.", "The gap in r²SCAN is typically 20 to 30% too narrow, by our tests."], "structure": {"cell": {"a": 6.56, "c": 7.822}, "sites": [["Li", "4d", 0, 0.5, 0.25], ["Sr", "2a", 0, 0, 0], ["Ge", "2b", 0, 0, 0.5], ["S", "8i", 0.1959, 0.1959, 0.3379]], "relaxed_in": "r²SCAN", "starting_structure": "a measured one from the Crystallography Open Database"}, "values": {"largest_longitudinal_e_C_per_m2": 0.22, "largest_longitudinal_d_pC_per_N": 3.8, "largest_shear_d_pC_per_N": 15.9, "size_of_hydrostatic_d_pC_per_N": 0.0, "largest_longitudinal_g_mV_m_per_N": 45.7, "largest_thickness_coupling_k2_percent": 0.8, "largest_shear_thickness_coupling_k2_percent": 2.8, "largest_clamped_film_e31f_C_per_m2": 0.46, "largest_harvesting_figure_GPa": 2.4, "e_C_per_m2": {"e14": -0.05, "e36": -0.46}, "d_pC_per_N": {"d14": -1.9, "d36": -15.9}, "elastic_constants_GPa": {"C11": 88.3, "C12": 28.6, "C13": 30.6, "C33": 56.4, "C44": 27.0, "C66": 29.0}}, "ground_state": {"method": "r²SCAN", "program": "dft", "energy_above_hull_meV_per_atom": 0, "magnetic_order": "none"}, "notes_on_the_results": {"notes": ["The longitudinal e is largest in size along (x, y, z) = (0.58, 0.58, 0.58), at −0.22 C/m². Of that, +0.33 comes from the electrons with the atoms held, and −0.55 from the atoms' shifts.", "A plate's most nearly longitudinal thickness vibration has a coupling k² of up to 0.8%, with the plate's normal along (x, y, z) = (0.55, 0.55, 0.63). Along it, the static permittivity with the cell held is 9.2, and the stiffness against stretching is 81 GPa. A shear thickness vibration's k² is up to 2.8%, with the normal along (x, y, z) = (0.71, 0.00, 0.70). Its motion is along (x, y, z) = (0.00, 1.00, 0.00), with an e of 0.26 C/m² in size and a stiffness at zero field of 28.0 GPa. The static permittivity along that normal is 9.3.", "In a film that its substrate holds in the plane, the transverse coefficient e₃₁,f, which is the charge on its faces for a stretch in the plane, is up to 0.46 C/m² in size, with the film's normal along c. With that normal, e₃₁,f is −0.46 C/m² for a stretch along (x, y, z) = (0.71, 0.71, 0.00), against +0.46 for one across that. Of the −0.46, +0.24 comes from the electrons with the atoms held, and −0.70 from the atoms' shifts, to which the vibration at 207 cm⁻¹ (71% Li and 27% S, by kinetic energy) gives −0.36. The harvesting figure e₃₁,f²/ε is up to 2.4 GPa, with the normal along c, where the film's relative permittivity is 9.9.", "In size, the largest longitudinal d is 3.8 pC/N, along (x, y, z) = (0.58, 0.58, 0.58). The largest voltage coefficient g of a plate with electrodes on its faces, which is d over the free crystal's permittivity, both along its normal, is 45.7 mV m/N, along (x, y, z) = (0.59, 0.59, 0.55). The largest shear coefficient of any cut is 15.9 pC/N in size, with the field along c, and the shear in the plane normal to the field. The crystal isn't polar, so an equal pressure on all sides gives no polarisation."]}, "run_times": {"this_property": ["r²SCAN DFPT Γ-point phonons, permittivity and Born charges with their ground state (8 atoms, 5×5×5 k-mesh, further k-points of its own for the field's response): 18 s on 16 vCPUs (AMD EPYC).", "r²SCAN single point with Berry-phase polarisation, 5 runs (8 atoms, 4×4×4 k-mesh): 7 to 10 s each on 4 vCPUs (AMD EPYC), summing to 43 s.", "Together these used 7.7 vCPU-minutes."]}}